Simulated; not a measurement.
{"formula": "Bi12GeO20", "space_group": "I23", "property": "relaxed structure and ground state", "method": {"name": "RPBE", "program": "dft", "in_general": "The crystal is relaxed with density functional theory in a plane-wave PAW code, using RPBE, a GGA functional, with spin. DFT starts from a learned potential's guess (PET-MAD or PET-OMat) where that lies near the starting structure, and from the starting structure too where the guess goes far. A few collinear magnetic orders are tried wherever a moment survives, and the relaxation keeps the starting symmetry unless such an order lowers it. All this is at 0 K, for perfectly ordered crystals, without zero-point energy, spin–orbit coupling, a Hubbard U or long-range dispersion forces.", "caveats": ["Spin–orbit coupling, which is left out, may narrow this gap. In our tests on 266 insulators with bismuth, pooled over methods from PBE and r²SCAN to hybrids and G₀W₀, it took 0.45 eV off the gap in the median, and up to 1.7."]}, "values": {"volume_Å3_per_atom": 17.6, "density_g_per_cm3": 8.29, "formation_energy_eV_per_atom": -1.117, "band_gap_eV": 2.61, "least_direct_gap_eV": 2.86, "magnetic_order": "none"}, "structure": {"cell": {"a": 10.511}, "sites": [["Bi", "24f", 0.0192, 0.1793, 0.6826], ["Ge", "2a", 0, 0, 0], ["O", "8c", 0.0996, 0.0996, 0.0996], ["O", "8c", 0.3041, 0.3041, 0.3041], ["O", "24f", 0.0111, 0.3677, 0.2587]], "relaxed_in": "RPBE", "starting_structure": "a measured one from the Crystallography Open Database", "before_relaxation": {"space_group": "I23", "cell": {"a": 10.145}, "sites": [["Bi", "24f", 0.0157, 0.1759, 0.6816], ["Ge", "2a", 0, 0, 0], ["O", "8c", 0.0977, 0.0977, 0.0977], ["O", "8c", 0.3019, 0.3019, 0.3019], ["O", "24f", 0.0145, 0.3655, 0.2477]]}}, "measured": ["Measured at an unlisted temperature: a = 10.145 Å (Abrahams et al., Journal of Chemical Physics 47, 4034, 1967; COD 1534137). The relaxed volume is 11.2% larger. In the measured cell, the relaxed fractional coordinates put every atom within 0.12 Å of its measured place."], "notes_on_the_results": {"notes": ["Relaxed Bi₁₂GeO₂₀: space group I23, 33 atoms in the primitive cell, 17.60 Å³ per atom, 8.29 g/cm³", "Neighbours: Bi has 5 O (3 at 2.10 to 2.26 and 2 at 2.67 to 2.74 Å) [1 more O at 3.26 Å]. Ge has 4 O at 1.81 Å [GeO₄ tetrahedron]. O1 has 1 Ge at 1.81 Å and 3 Bi at 2.74 Å. O2 has 3 Bi at 2.26 Å. O3 has 3 Bi (1 at 2.10, 1 at 2.26 and 1 at 2.67 Å, the nearest two 122° apart). The shortest Bi–Bi distance is 3.79 Å and Bi–Ge 3.84 Å.", "Formation energy: −1.117 eV per atom, from rhombohedral Bi (space group R-3m), Ge (space group Fd-3m) and O₂ molecules.", "Magnetism: no moments survive from a start with parallel spins.", "Band gap (RPBE): 2.61 eV, indirect, from Γ to H. The least direct gap is 2.86 eV, at a point near k = (0.49, 0, 0). Spin–orbit coupling, which is left out, may narrow this gap. In our tests on 266 insulators with bismuth, pooled over methods from PBE and r²SCAN to hybrids and G₀W₀, it took 0.45 eV off the gap in the median, and up to 1.7. Here k is in the reciprocal axes of the conventional cell."]}, "run_times": {"this_calculation": ["RPBE single point (33 atoms, 3×3×3 k-mesh, spin-polarised): 43 s on 4 vCPUs (Intel Xeon).", "RPBE relaxation (33 atoms, 3×3×3 k-mesh, 13 steps): 5.8 min on 4 vCPUs (AMD EPYC).", "RPBE relaxation (33 atoms, 4×4×4 k-mesh, 2 steps): 28 s on 16 vCPUs (AMD EPYC).", "RPBE single point with band energies, 2 runs (33 atoms, 3×3×3 k-mesh): 22 s (bands at 24 k-points) and 26 s (bands at 25 k-points) on 16 vCPUs (AMD EPYC).", "RPBE single point with band energies (33 atoms, 3×3×3 k-mesh, bands at 9 k-points): 76 s on 4 vCPUs (Intel Xeon).", "Together these used 51 vCPU-minutes."]}}